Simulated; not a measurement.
{"formula": "Rb2NaZnBi2", "space_group": "Ibam", "property": "Bader charges", "method": {"name": "r²SCAN+rVV10, with Bader's analysis of the density", "program": "our DFT code", "known_error": "In our tests on over 100 crystals, our DFT code's and VASP's mean charges of an element differed by 0.01 e in the median, and by about 0.3 e at most, in perchlorates, where our DFT code's match a calculation with all the electrons."}, "notes": ["A Bader charge is not an oxidation state: in a salt it's usually smaller, and in an alloy it also counts how the atoms share the space.", "Our own script averages the atoms' charges, and gives any maximum of the density on a bond between two like atoms of a non-metal or metalloid to those atoms.", "Electrons between the atoms, as in an electride, count as an atom's unless the density has a maximum there.", "The values leave out spin–orbit coupling."], "caution": "The crystal's structure or ground state is in some doubt; see the notes after the results.", "structure": {"cell": {"a": 7.322, "b": 16.378, "c": 7.15}, "sites": [["Rb", "8j", 0.2391, 0.1679, 0], ["Na", "4a", 0, 0, 0.25], ["Zn", "4b", 0.5, 0, 0.25], ["Bi", "8j", 0.2105, 0.4049, 0]], "relaxed_in": "r²SCAN+rVV10", "starting_structure": "a calculated one from the Alexandria database"}, "values": {"mean_charges_e": {"Rb": 0.7, "Na": 0.77, "Zn": 0.17, "Bi": -1.17}, "mean_basin_volumes_Å3": {"Rb": 33.1, "Na": 10.9, "Zn": 20.4, "Bi": 58.4}}, "ground_state": {"method": "r²SCAN+rVV10", "program": "our DFT code", "energy_above_hull_meV_per_atom": 49, "magnetic_order": "ferromagnetic", "kind_of_order_is_decided_in_this_method": false}, "notes_on_the_results": {"notes": ["The remaining notes are on the crystal's structure and ground state.", "The magnetic order is undecided, since a rougher run with opposed spins, which are slight within the atomic spheres, ended near or below parallel spins and wasn't followed up. DFT often gives a metal weak moments that the real one lacks, so this one's may not be real.", "The moments vanish in a run with spin–orbit coupling, so the magnetic order that is given may exist only without it."]}, "run_times": {"this_property": ["Our DFT code, r²SCAN+rVV10 single point with Bader charges (12 atoms, 200 k-points, spin-polarised): 74 s on 16 vCPUs (Intel Xeon)."]}}